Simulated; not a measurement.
{"formula": "Ba2MnCrO6", "space_group": "C2/m", "property": "refractive index and optical absorption", "method": {"name": "r²SCAN+U by independent particles, moved to HSE06's gap, without excitons, local fields, phonons or spin–orbit coupling", "program": "dft", "known_error": "We have no test on magnets, and in our tests on 54 other crystals with direct gaps over 1.2 eV, it missed the refractive index measured below the gap by 3% on average."}, "notes": ["The onsets share the error of HSE06's gap. In our tests on 44 magnetic insulators of 3d metals, HSE06 missed the measured gap, mostly an edge of absorption, by 0.7 eV on average, and was usually too wide.", "Coordinates of k are in the reciprocal axes of the conventional cell.", "The remaining notes are on the crystal's structure and ground state.", "In our tests on oxides, the gap in r²SCAN with a U missed measured ones by 0.5 eV on average, and was about as often too wide as too narrow.", "r²SCAN+U can choose the wrong magnetic order, or give one to a crystal that really has none.", "With a U, an order of the d orbitals can distort a crystal far more than it really does."], "caution": "Some of these results are doubtful; see the notes after them.", "values": {"refractive_index_at_long_wavelengths": 2.14, "electronic_permittivity": 4.59, "refractive_index_at_589_nm": 2.23, "refractive_index_at_589_nm_by_polarisation": {"nearly perpendicular to the bc plane": 2.09, "along b": 2.16, "at 8° from c": 2.41}, "birefringence_at_long_wavelengths": 0.267, "birefringence_at_589_nm": 0.325, "abbe_number": null, "onset_of_direct_absorption_at_1_per_μm_eV": 2.69, "onset_above_band_gap_eV": 0.33, "onset_of_direct_absorption_at_10_per_μm_eV": 4.61, "direct_absorption_at_589_nm_per_μm": 0, "efficiency_of_an_ideal_solar_cell_0.5_μm_thick_by_direct_absorption_percent": 7.8}, "structure": {"cell": {"a": 9.979, "b": 5.701, "c": 4.827, "beta": 91.67}, "sites": [["Ba", "4i", 0.3322, 0, 0.245], ["Mn", "2a", 0, 0, 0], ["Cr", "2c", 0, 0, 0.5], ["O", "4i", 0.1502, 0, 0.7704], ["O", "8j", 0.0731, 0.224, 0.2583]], "relaxed_in": "r²SCAN+U (U = 1.7 eV on Mn and 1 eV on Cr)", "starting_structure": "a calculated one from the Alexandria database"}, "ground_state": {"method": "r²SCAN+U", "program": "dft", "energy_above_hull_meV_per_atom": 53, "magnetic_order": "ferrimagnetic", "kind_of_order_is_decided_in_this_method": false}, "notes_on_the_results": {"notes": ["Every transition is moved up by 1.63 eV, which makes the least direct gap 2.49 eV, as in HSE06. The band gap in HSE06 is 2.37 eV, and without phonons nothing is absorbed between the two.", "The transition across r²SCAN+U's least direct gap, at the zone-boundary point k = (1, 0, −0.5), is forbidden or nearly so: its Kane energy 2|p|²/m is under 0.01 eV. The first transition at that point whose mean Kane energy is 1 eV or more lies 2.81 eV higher.", "Some polarisation reaches 1 per μm at 2.61 eV, and at 2.86 eV all of them do, a spread of 0.25 eV. The first polarisation lies along b and the last nearly perpendicular to the bc plane, 90° apart.", "Up to 9 eV, the mean ε₂, smoothed by 0.1 eV, has 5 peaks, of which the lowest in energy and the most prominent are 0.39 at 2.9 eV, 1.0 at 3.7 eV, 4.7 at 5.5 eV and 6.3 at 7.3 eV.", "The mean index rises by 0.0951 from 656 to 486 nm, for an Abbe number of 12.9, which doesn't count, since the crystal absorbs at or near those wavelengths.", "Sunlight (AM1.5G) offers 8.0 mA/cm² above the band gap of 2.37 eV, of which a film 500 nm thick on a mirror, with no reflection at its front, absorbs 4.1 by direct transitions. With only the radiative loss of a perfect absorber with that gap, a film's efficiency would be 7.8%. That is as uncertain as the absorption near the edge.", "The shift exceeds the gap that it corrects, so the strength of the absorption near the edge is uncertain. Where that absorption is strong, the index is uncertain too, even at long wavelengths. In a magnet one shift for all transitions is crude, and those within an ion's own shell, which colour many such crystals, are missing.", "The remaining notes are on the crystal's structure and ground state.", "The crystal's relaxation began in space group P-3m1 with 10 atoms in the primitive cell, and didn't keep that symmetry.", "The magnetic order is undecided, since the states that were compared may fill their orbitals differently.", "Against the structure on which the magnetic orders were first compared, the lowest one's relaxation strains the crystal by up to 1.8% and shifts atoms by up to 0.09 Å."]}, "run_times": {"this_property": ["HSE06 single point with band energies (10 atoms, 50 k-points, bands at 5 k-points, spin-polarised): 28 s on 16 vCPUs (AMD EPYC).", "r²SCAN+U single point with independent-particle optics (10 atoms, 300 k-points, 94 bands, k·p interpolation between the k-points, spin-polarised): 57 s on 16 vCPUs (AMD EPYC).", "r²SCAN+U single point with independent-particle optics (10 atoms, 300 k-points, 1 k-point for the optics, 34 empty bands, spin-polarised): 31 s on 16 vCPUs (AMD EPYC).", "Together these used 31 vCPU-minutes."]}}